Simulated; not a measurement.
{"formula": "Ni4As", "space_group": "I4/m", "property": "orbital make-up of the electronic states", "method": {"name": "r²SCAN, with Löwdin's projections of the states", "program": "our DFT code", "known_error": "In our tests on 61 crystals, our DFT code and VASP agreed within 0.05 eV on a centre and 1 point on a share nine times in ten, but another choice of orbitals often changes a share by 10 to 60% of itself, and typically moves a centre by 0.1 eV, or by 0.3 for an early metal's d and 0.7 for a metal's p."}, "notes": ["Our DFT code projects the states on free atoms' orbitals, made orthogonal by Löwdin's method, and our own script averages over energy, so counts and shares are approximate.", "A shell's centre is the mean energy of the middle 80% of its filled states, over all its element's atoms, and its marks are the means around their 10% and 90% points. Its count includes its share of the bonds, so a formally empty shell has one too.", "Energies are from the Fermi level, and states are counted down to −12 eV, or −17 for As 4s and As 4p. A shell may have gaps between its marks, so its centre is a mean and needn't be a level. Weight in a distant band can pull a mark far out, and the centre too.", "Densities of states are of both spins, and are converged to about 5%, except beside narrow peaks and in dips. Those at the Fermi level are averaged over about 0.1 eV, so beside a steep edge they take in its tail.", "The rest of the states lies in shells that aren't named, such as most elements' outer s, or in no orbital, as between the atoms. Most metals' empty p shells aren't projected on, so their neighbours' counts and shares take in part of that weight."], "structure": {"cell": {"a": 5.469, "c": 3.682}, "sites": [["Ni", "8h", 0.1944, 0.3927, 0], ["As", "2a", 0, 0, 0]], "relaxed_in": "r²SCAN", "starting_structure": "a calculated one from the Alexandria database"}, "values": {"filled_shells": {"Ni 3d": {"electrons_per_atom": 8.9, "centre_eV": -1.94, "lower_mark_eV": -3.9, "upper_mark_eV": -0.4}, "As 4s": {"electrons_per_atom": 1.6, "centre_eV": -12.95, "lower_mark_eV": -13.9, "upper_mark_eV": -7.3}, "As 4p": {"electrons_per_atom": 3.8, "centre_eV": -5.81, "lower_mark_eV": -7.7, "upper_mark_eV": -2.5}}, "states_at_the_fermi_level_per_eV_per_atom": 0.9, "mean_states_per_eV_per_atom_in_ranges_from_the_fermi_level": {"−1.5 to 0 eV": 2.01, "−0.3 to 0 eV": 1.83, "0 to 0.3 eV": 0.75, "0 to 1.5 eV": 0.49}, "shares_at_the_fermi_level_percent": {"Ni 3d": 86, "As 4p": 6, "As 4s": 2, "the rest": 6}, "states_at_the_fermi_level_per_eV_per_atom_of_its_element": {"Ni 3d": 0.97, "As 4s": 0.11, "As 4p": 0.27}}, "ground_state": {"method": "r²SCAN", "program": "our DFT code", "energy_above_hull_meV_per_atom": 88, "magnetic_order": "none"}, "notes_on_the_results": {"notes": ["Within 1.5 eV of the Fermi level the density of states, per eV and atom and averaged over about 0.1 eV, is highest (2.79) at −1.20 eV. It stays above half of that from −2.83 to −0.12 eV, which reaches beyond those 1.5 eV. Within 1.5 eV of the Fermi level it is lowest (0.28) at the upper end of that range."]}, "run_times": {"this_property": ["Our DFT code, r²SCAN single point with density of states (5 atoms, 12×12×12 k-mesh, 21×21×21 k-mesh for the density of states): 20 s on 16 vCPUs (AMD EPYC)."]}}